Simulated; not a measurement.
{"formula": "Y3Sc4Rh4", "space_group": "Immm", "property": "optical response and colour of a metal", "method": {"name": "r²SCAN", "program": "dft", "known_error": "In our tests on 21 metals, its reflectance near 633 nm missed the measured one by 4 percentage points in the median, but by 19 to 28 in copper, TiN and AuAl₂, and in an earlier test by 38 in VN."}, "notes": ["The spectrum is that of independent particles, without local fields or spin–orbit coupling. The free electrons' damping isn't calculated, but taken as 0.1 eV. The transitions between bands are smeared by 0.1 eV, and their lifetimes, which would smooth peaks and dips, are left out.", "A reflectance is a flat surface's at normal incidence, and the colour is that of its mirror reflection in daylight. They and ε are means over polarisations. The film is free-standing and has that mean ε, and the sunlight is AM1.5G. The sphere is far smaller than the wavelength, and a value for a range is a mean over photon energy. The dip is the lowest clear local minimum from 390 to 750 nm, and its place is only rough.", "The lowest plasmon is taken as the first energy at which ε₁ rises through zero with an ε₂ under 2, or under 5 if that zero is sharp. The strongest peak of energy loss can lie far higher. Over 8 eV ε₁ often grazes zero, so the plasmon can be many eV wide, and another zero could have counted. Its energy hasn't been tested against measurement."], "structure": {"cell": {"a": 3.78, "b": 8.432, "c": 14.773}, "sites": [["Y", "2a", 0, 0, 0], ["Y", "4j", 0.5, 0, 0.3915], ["Sc", "8l", 0, 0.3116, 0.3332], ["Rh", "4h", 0, 0.2057, 0.5], ["Rh", "4i", 0, 0, 0.233]], "relaxed_in": "r²SCAN", "starting_structure": "a calculated one from the Alexandria database"}, "values": {"unscreened_plasma_energy_of_free_electrons_eV": 2.43, "least_unscreened_plasma_energy_over_polarisations_eV": 2.05, "polarisation_of_plasmon_and_onset": "along b", "lowest_plasmon_eV": 10.76, "interband_onset_eV": null, "reflectance_percent": {"450 nm": 43, "550 nm": 46, "633 nm": 48, "650 nm": 49}, "permittivity_at_633_nm": {"ε1": 1.2, "ε2": 15}, "dip_in_reflectance": {"wavelength_nm": 480, "reflectance_percent": 42}, "interband_ε2": {"0.5 eV": 59, "0.75 eV": 40, "1 eV": 34, "1.25 eV": 30, "1.5 eV": 23, "2 eV": 15, "3 eV": 15, "5 eV": 6.5}, "colour_CIELAB": {"L*": 74, "a*": 1, "b*": 3, "C*": 4}, "sunlight_absorbed_by_an_opaque_piece_percent": 46, "daylight_through_a_10_nm_film_percent": 31, "width_of_hyperbolic_range_eV": 0.0, "absorption_of_a_small_sphere_in_water_um2_per_um3": {"400 to 700 nm": 15, "700 to 1350 nm": 5.8}, "mean_interband_ε2_from_800_to_2500_nm": 35}, "ground_state": {"method": "r²SCAN", "program": "dft", "energy_above_hull_meV_per_atom": 73, "magnetic_order": "none"}, "notes_on_the_results": {"notes": ["The free electrons' plasma energy is 2.43 eV (2.6 along a, 2.6 along b and 2.1 along c). The plasmon is given for light polarised along b, where the crystal conducts best. That polarisation's ε₁ first rises through zero at 0.94 eV, but with an ε₂ of 33 that is too damped to count as a plasmon. The lowest zero that is sharp, or has little loss, is the plasmon at 10.76 eV.", "Up to 8 eV, the mean ε₂ of the transitions between bands has a local peak of 17 at 3.2 eV. For light polarised along b, the ε₂ of the transitions between bands is already over 1 at 0.3 eV, the lowest energy that is looked at, so no onset is given. A clear window, in which it stays under 1 just above the plasmon, is looked for only where the plasmon lies under 5 eV.", "At 633 nm, by axis, ε is −1.3 + 16i along a, −0.05 + 16i along b and 4.9 + 14i along c. Depending on the polarisation, it reflects 52% along a, 50% along b and 43% along c, a contrast of 9 points.", "The absorption of a small sphere of it in water has no strong, clear peak between 0.5 and 5 eV, but rises to 82 μm² per μm³ by 5 eV. The sphere's plasmon needs ε₁ near −3.5 and a small ε₂.", "From 1.46 eV to 2.48 eV, ε₁ is negative for one polarisation and positive for another, and that is the widest of several such stretches. But to count as hyperbolic it has to be larger in size than ε₂ in both, and no such range is 0.05 eV wide. Within that stretch it comes nearest at 1.70 eV, where ε is −2.9 + 18i along a, −2.1 + 20i along b and 2.8 + 17i along c."]}, "run_times": {"this_property": ["r²SCAN single point with independent-particle optics (11 atoms, 288 k-points, 144-point k-mesh for the optics, 196 bands, k·p interpolation between the k-points): 1.9 min on 4 vCPUs (AMD EPYC)."]}}